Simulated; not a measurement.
{"formula": "CdZn4Se5", "space_group": "R3m", "property": "shifts of the vibrations at Γ with pressure", "method": {"name": "harmonic modes at Γ, from force constants by perturbation theory in r²SCAN, in cells with 2% less and more volume, with the shape and atoms relaxed", "program": "The DFT code, with our own scripts for the modes and their slopes", "known_error": "In our tests on 14 insulators without moments, half of 62 measured slopes, all under 10 cm⁻¹ per GPa, were met within 0.4, and nine in ten within 1.1."}, "notes": ["A Grüneisen parameter is −d ln ν/d ln V, and a slope is that times the frequency over the bulk modulus, both at zero pressure and 0 K.", "Under 50 cm⁻¹ neither a Grüneisen parameter nor a slope counts as a value, since a small error in the forces can change them much.", "In our tests, two codes' Grüneisen parameters differed by up to 0.15 for lines above 170 cm⁻¹, and mostly by up to 0.4 for those from 90 to 150, and none under 90 was compared. For a line near 90 cm⁻¹ that pressure softens fast, they were −5.9 and −4.4.", "Polar modes are taken at their transverse frequencies.", "The remaining notes are on the crystal's structure and ground state.", "The gap in r²SCAN is typically 20 to 30% too narrow, by our tests."], "caution": "The crystal's structure or ground state is in some doubt; see the notes after the results.", "values": {"highest_mode_slope_cm-1_per_GPa": 4.7, "highest_mode_gruneisen_parameter": 1.2, "least_gruneisen_parameter_of_modes_from_50_cm-1": -1.1, "modes": [{"frequency_cm-1": 31, "symmetry": "E", "allowed_in": "Raman and infrared", "gruneisen_parameter": null, "slope_cm-1_per_GPa": null, "kinetic_energy_and_motion": "Se 43%, Cd 37%, Zn 20%"}, {"frequency_cm-1": 36, "symmetry": "E", "allowed_in": "Raman and infrared", "gruneisen_parameter": null, "slope_cm-1_per_GPa": null, "kinetic_energy_and_motion": "Se 50%, Zn 43%"}, {"frequency_cm-1": 47, "symmetry": "E", "allowed_in": "Raman and infrared", "gruneisen_parameter": null, "slope_cm-1_per_GPa": null, "kinetic_energy_and_motion": "Se 48%, Zn 47%"}, {"frequency_cm-1": 54, "symmetry": "E", "allowed_in": "Raman and infrared", "gruneisen_parameter": -1.1, "slope_cm-1_per_GPa": -0.9, "kinetic_energy_and_motion": "Zn 52%, Se 47%"}, {"frequency_cm-1": 86, "symmetry": "A1", "allowed_in": "Raman and infrared", "gruneisen_parameter": 1.1, "slope_cm-1_per_GPa": 1.6, "kinetic_energy_and_motion": "Se 45%, Cd 30%, Zn 26%"}, {"frequency_cm-1": 91, "symmetry": "A1", "allowed_in": "Raman and infrared", "gruneisen_parameter": 1.2, "slope_cm-1_per_GPa": 1.8, "kinetic_energy_and_motion": "Se 53%, Zn 47%"}, {"frequency_cm-1": 149, "symmetry": "A1", "allowed_in": "Raman and infrared", "gruneisen_parameter": 0.9, "slope_cm-1_per_GPa": 2.3, "kinetic_energy_and_motion": "Zn 40%, Se 34%, Cd 25%"}, {"frequency_cm-1": 156, "symmetry": "A1", "allowed_in": "Raman and infrared", "gruneisen_parameter": 0.8, "slope_cm-1_per_GPa": 2.1, "kinetic_energy_and_motion": "Zn 56%, Se 43%"}, {"frequency_cm-1": 184, "symmetry": "E", "allowed_in": "Raman and infrared", "gruneisen_parameter": 1.2, "slope_cm-1_per_GPa": 3.6, "kinetic_energy_and_motion": "Se 62%, Cd 36%; stretches Cd–Se"}, {"frequency_cm-1": 192, "symmetry": "E", "allowed_in": "Raman and infrared", "gruneisen_parameter": 2.05, "slope_cm-1_per_GPa": 6.4, "kinetic_energy_and_motion": "Zn 52%, Se 48%; stretches Zn–Se"}, {"frequency_cm-1": 194, "symmetry": "A1", "allowed_in": "Raman and infrared", "gruneisen_parameter": 1.63, "slope_cm-1_per_GPa": 5.2, "kinetic_energy_and_motion": "Se 60%, Zn 20%, Cd 20%; stretches Cd–Se and Zn–Se"}, {"frequency_cm-1": 195, "symmetry": "E", "allowed_in": "Raman and infrared", "gruneisen_parameter": 1.95, "slope_cm-1_per_GPa": 6.2, "kinetic_energy_and_motion": "Zn 53%, Se 47%; stretches Zn–Se"}, {"frequency_cm-1": 196, "symmetry": "E", "allowed_in": "Raman and infrared", "gruneisen_parameter": 2.04, "slope_cm-1_per_GPa": 6.5, "kinetic_energy_and_motion": "Se 51%, Zn 49%; stretches Zn–Se"}, {"frequency_cm-1": 197, "symmetry": "E", "allowed_in": "Raman and infrared", "gruneisen_parameter": 2.08, "slope_cm-1_per_GPa": 6.7, "kinetic_energy_and_motion": "Se 52%, Zn 48%; stretches Zn–Se"}, {"frequency_cm-1": 211, "symmetry": "A1", "allowed_in": "Raman and infrared", "gruneisen_parameter": 1.47, "slope_cm-1_per_GPa": 5.1, "kinetic_energy_and_motion": "Se 58%, Zn 39%; stretches Zn–Se"}, {"frequency_cm-1": 221, "symmetry": "A1", "allowed_in": "Raman and infrared", "gruneisen_parameter": 1.46, "slope_cm-1_per_GPa": 5.2, "kinetic_energy_and_motion": "Se 57%, Zn 42%; stretches Zn–Se"}, {"frequency_cm-1": 235, "symmetry": "A1", "allowed_in": "Raman and infrared", "gruneisen_parameter": 1.2, "slope_cm-1_per_GPa": 4.6, "kinetic_energy_and_motion": "Se 50%, Zn 47%; stretches Zn–Se"}, {"frequency_cm-1": 240, "symmetry": "A1", "allowed_in": "Raman and infrared", "gruneisen_parameter": 1.2, "slope_cm-1_per_GPa": 4.7, "kinetic_energy_and_motion": "Zn 49%, Se 49%; stretches Zn–Se"}], "bulk_modulus_GPa": 61, "percent_change_of_axes_for_1_percent_of_volume": {"a": 0.35, "c": 0.3}}, "structure": {"cell": {"a": 4.061, "c": 50.14}, "sites": [["Cd", "3a", 0, 0, 0], ["Zn", "3a", 0, 0, 0.1979], ["Zn", "3a", 0, 0, 0.4018], ["Zn", "3a", 0, 0, 0.5958], ["Zn", "3a", 0, 0, 0.7998], ["Se", "3a", 0, 0, 0.0526], ["Se", "3a", 0, 0, 0.2468], ["Se", "3a", 0, 0, 0.4507], ["Se", "3a", 0, 0, 0.6445], ["Se", "3a", 0, 0, 0.8487]], "relaxed_in": "r²SCAN", "starting_structure": "a calculated one from the Alexandria database"}, "ground_state": {"method": "r²SCAN", "program": "dft", "energy_above_hull_meV_per_atom": 17, "magnetic_order": "none"}, "notes_on_the_results": {"notes": ["A separate calculation of its harmonic spectrum, by frozen waves, found no imaginary mode at its own wavevectors.", "The remaining notes are on the crystal's structure and ground state.", "Another structure of this formula, one from the Materials Project in space group I-4m2, lies 8 meV per atom below the crystal."]}, "run_times": {"this_property": ["r²SCAN relaxation in a fixed cell, 5 runs (10 atoms, 196 k-points): from 9 s (1 step) to 28 s (5 steps) on 16 vCPUs (AMD EPYC), summing to 82 s.", "r²SCAN DFPT Γ-point phonons with their ground state, 4 runs (10 atoms): from 60 s (121 k-points) to 2.3 min (400 k-points) on 16 vCPUs (Intel Xeon), summing to 7.6 min.", "Together these used 2.4 vCPU-hours."]}}